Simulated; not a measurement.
{"formula": "SrIn6Sn2", "space_group": "P-3m1", "property": "orbital make-up of the electronic states", "method": {"name": "r²SCAN, with Löwdin's projections of the states", "program": "our DFT code", "known_error": "In our tests on 61 crystals, our DFT code and VASP agreed within 0.05 eV on a centre and 1 point on a share nine times in ten, but another choice of orbitals often changes a share by 10 to 60% of itself, and typically moves a centre by 0.1 eV, or by 0.3 for an early metal's d and 0.7 for a metal's p."}, "notes": ["Our DFT code projects the states on free atoms' orbitals, made orthogonal by Löwdin's method, and our own script averages over energy, so counts and shares are approximate.", "A shell's centre is the mean energy of the middle 80% of its filled states, over all its element's atoms, and its marks are the means around their 10% and 90% points. Its count includes its share of the bonds, so a formally empty shell has one too.", "Energies are from the Fermi level, and states are counted down to −17 eV. A shell may have gaps between its marks, so its centre is a mean and needn't be a level. Weight in a distant band can pull a mark far out, and the centre too.", "Densities of states are of both spins, and are converged to about 5%, except beside narrow peaks and in dips. Those at the Fermi level are averaged over about 0.1 eV, so beside a steep edge they take in its tail.", "The rest of the states lies in shells that aren't named, such as most elements' outer s, or in no orbital, as between the atoms. Most metals' empty p shells aren't projected on, so their neighbours' counts and shares take in part of that weight.", "The empty d shell of Sr is projected on for the shares, and not for the counts.", "The d shell of Sr is wide enough to take in part of the neighbours' states, so its weight at the Fermi level can be too high.", "These states are calculated without spin–orbit coupling, which would split In 5p and Sn 5p.", "The remaining notes are on the crystal's structure and ground state.", "r²SCAN puts grey tin, the reference for Sn, about 0.1 eV per atom too far below white tin, the metal (against the real difference in Mehl et al., arXiv:2010.07168). So a metal's formation energy can be about 0.1 eV too high for each Sn atom, as our fit to measured intermetallics also finds, with a wide scatter. That changes its energy above the hull only where elemental Sn is a competing phase."], "values": {"filled_shells": {"In 5s": {"electrons_per_atom": 1.3, "centre_eV": -4.74, "lower_mark_eV": -8.5, "upper_mark_eV": -1.2}, "In 5p": {"electrons_per_atom": 1.8, "centre_eV": -3.48, "lower_mark_eV": -8.2, "upper_mark_eV": -0.6}, "Sn 5s": {"electrons_per_atom": 1.5, "centre_eV": -6.97, "lower_mark_eV": -9.2, "upper_mark_eV": -2.6}, "Sn 5p": {"electrons_per_atom": 2.7, "centre_eV": -2.67, "lower_mark_eV": -6.2, "upper_mark_eV": -0.6}}, "states_at_the_fermi_level_per_eV_per_atom": 0.35, "mean_states_per_eV_per_atom_in_ranges_from_the_fermi_level": {"−1.5 to 0 eV": 0.46, "−0.3 to 0 eV": 0.38, "0 to 0.3 eV": 0.45, "0 to 1.5 eV": 0.48}, "shares_at_the_fermi_level_percent": {"In 5p": 48, "Sn 5p": 19, "In 5s": 18, "Sr 4d": 8, "Sn 5s": 4, "the rest": 3}, "states_at_the_fermi_level_per_eV_per_atom_of_its_element": {"Sr 4d": 0.26, "In 5s": 0.095, "In 5p": 0.25, "Sn 5s": 0.066, "Sn 5p": 0.3}}, "structure": {"cell": {"a": 5.389, "c": 9.906}, "sites": [["Sr", "1a", 0, 0, 0], ["In", "2c", 0, 0, 0.3486], ["In", "2d", "1/3", "2/3", 0.1918], ["In", "2d", "1/3", "2/3", 0.5115], ["Sn", "2d", "1/3", "2/3", 0.813]], "relaxed_in": "r²SCAN", "starting_structure": "a calculated one from the Alexandria database"}, "ground_state": {"method": "r²SCAN", "program": "our DFT code", "energy_above_hull_meV_per_atom": 58, "magnetic_order": "none"}, "notes_on_the_results": {"notes": ["Within 1.5 eV of the Fermi level the density of states, per eV and atom and averaged over about 0.1 eV, is highest (0.57) at −0.90 eV. Within 1.5 eV of the Fermi level it is lowest (0.35) at the Fermi level."]}, "run_times": {"this_property": ["Our DFT code, r²SCAN single point with density of states, 2 runs (9 atoms, 256 k-points, 1,372-point k-mesh for the density of states): 21 s each on 16 vCPUs (AMD EPYC).", "Of these, the runs added for the analysis of the shells (methods run: r²SCAN) used 5.6 vCPU-minutes.", "Of these, the runs added for the analysis of the Fermi level (methods run: r²SCAN) used 5.6 vCPU-minutes.", "A calculation may also rest on runs that weren't added for it."]}}